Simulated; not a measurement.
{"formula": "Cs2PbCeSe4", "space_group": "P2/m", "property": "spin–orbit splittings at the band edges", "method": {"name": "r²SCAN with spin–orbit coupling", "program": "dft", "known_error": "In our tests on 11 semiconductors with no atom heavier than tellurium, r²SCAN's split-off energies were typically 5% under the measured ones (in Carrier and Wei, arXiv:cond-mat/0403409), while its gaps are usually too narrow, and its spin splittings have had only one test against measurement (Sakano et al., arXiv:1205.3005)."}, "notes": ["The bands, and so the gap, were made self-consistent with spin–orbit coupling, with no atom moved.", "The crystal has an inversion, which with time reversal keeps every level twofold, so no band's spins are split.", "Coordinates of k are in the reciprocal axes of the conventional cell.", "The remaining notes are on the crystal's structure and ground state.", "r²SCAN leaves the 4f electron of trivalent Ce at the Fermi level, which can make an insulator a metal. A partly filled 4f shell has several states in r²SCAN, and a calculation can end in one that is up to 0.1 eV per atom above the lowest.", "Without spin–orbit coupling, the gap in r²SCAN+rVV10 of a compound of Pb, Bi or Po can be far wider than the real one, as it is in PbTe and Bi₂Te₃.", "With spin–orbit coupling a gap in r²SCAN+rVV10 is usually too narrow, so it needn't be nearer the real one than the gap without."], "caution": "The crystal's structure or ground state is in some doubt; see the notes after the results.", "structure": {"cell": {"a": 7.611, "b": 4.375, "c": 8.603, "beta": 106.71}, "sites": [["Cs", "1a", 0, 0, 0], ["Cs", "1e", 0.5, 0.5, 0], ["Pb", "1f", 0, 0.5, 0.5], ["Ce", "1g", 0.5, 0, 0.5], ["Se", "2m", 0.2538, 0, 0.6917], ["Se", "2n", 0.2869, 0.5, 0.3123]], "relaxed_in": "r²SCAN+rVV10", "starting_structure": "a calculated one from the Alexandria database"}, "values": {"r²SCAN_gap_without_the_coupling_eV": 0.59, "r²SCAN_gap_with_the_coupling_eV": 0.44, "valence_top_at": "zone-boundary point k = (0.5, 0, 0)", "conduction_bottom_at": "zone-boundary point k = (0.5, 0.5, 0)", "valence_spin_splitting_meV": 0, "valence_spin_splitting_coefficient_α_eV_Å": 0, "conduction_spin_splitting_meV": 0, "conduction_spin_splitting_coefficient_α_eV_Å": 0}, "ground_state": {"method": "r²SCAN+rVV10", "program": "dft", "energy_above_hull_meV_per_atom": 11, "magnetic_order": "none"}, "notes_on_the_results": {"notes": ["Without the coupling, neither edge is a threefold level that lies clear of the other bands, so no split-off energy is given.", "The remaining notes are on the crystal's structure and ground state.", "Its Ce comes out tetravalent, with no moment, which is doubtful in a compound without N, O, F or Cl: in our tests Ce was trivalent in all 30 such compounds that had a gap and a measured structure, though most of their formulas ask for that. So the real crystal, if it exists, may have moments on Ce, and then a narrower gap or none, whatever the method's usual error."]}, "run_times": {"this_property": ["r²SCAN single point, 2 runs (8 atoms): 13 s (36 k-points) and 24 s (140 k-points) on 4 vCPUs (Intel Xeon).", "r²SCAN single point with band energies (8 atoms, 96 k-points, bands at 159 k-points): 9 s on 16 vCPUs (Intel Xeon).", "r²SCAN single point with band energies (8 atoms, 96 k-points, bands at 61 k-points): 50 s on 4 vCPUs (Intel Xeon).", "r²SCAN+SOC single point with band energies (8 atoms, 54 k-points, with a search for the band edges over many further k-points): 8 s on 16 vCPUs (AMD EPYC).", "Together these used 10 vCPU-minutes."]}}